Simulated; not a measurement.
{"formula": "TaRh9Sn2", "space_group": "P4/mmm", "property": "band gap", "method": {"name": "HSE06, without phonons or spin–orbit coupling", "program": "dft", "known_error": "In our tests HSE06 closed several narrow gaps, of up to 0.3 eV, and an optical one of 0.75 eV. A zero can also be false where the real crystal has a lower symmetry."}, "values": {"band_gap_eV": 0.0, "band_gap_with_spin_orbit_eV": null}, "structure": {"cell": {"a": 3.905, "c": 11.715}, "sites": [["Ta", "1a", 0, 0, 0], ["Rh", "1c", 0.5, 0.5, 0], ["Rh", "2e", 0, 0.5, 0.5], ["Rh", "2h", 0.5, 0.5, 0.3298], ["Rh", "4i", 0, 0.5, 0.1602], ["Sn", "2g", 0, 0, 0.3339]], "relaxed_in": "r²SCAN", "starting_structure": "a guess, made by putting other elements into another crystal's structure, and relaxing or resizing it with learned potentials"}, "ground_state": {"method": "r²SCAN", "program": "dft", "energy_above_hull_meV_per_atom": 14, "band_gap_eV": 0.0, "band_gap_with_spin_orbit_eV": 0.0, "magnetic_order": "none"}, "notes_on_the_results": {"notes": ["HSE06 with spin–orbit coupling wasn't run, since so plain a metal would have no gap with it either."]}, "run_times": {"this_property": ["HSE06 single point with band energies (12 atoms, 147 k-points, bands at 8 k-points): 51 s on 16 vCPUs (AMD EPYC)."]}}